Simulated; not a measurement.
{"formula": "CuP10", "space_group": "P-1", "property": "point defect", "of": {"defect": "interstitial H"}, "method": {"name": "HSE06 supercell at one k-point, with the atoms held where r²SCAN+rVV10 left them after a search in PBEsol, and corrected for its size", "program": "VASP 6.6.1, with our DFT code for the band gap and the permittivities, and pydefect 0.10.1 for the correction"}, "notes": ["Charges from +1 to −1 were calculated, in a supercell of 88 atoms whose images lie 12.9 Å apart. There, at one mean-value k-point, away from Γ, VASP relaxed 13 defect structures with PBEsol, and then, with r²SCAN+rVV10, the best at each charge that the defect held. A relaxation stops, often at its first step in the second functional, once it is predicted to gain under 4 meV more in the first or 8 meV in the second, and that gain is counted. One that runs out of steps may have up to 50 meV left. The size correction (after Kumagai and Oba) uses a static permittivity of 7.8 to 12.4 by axis.", "Only its likeliest places were calculated, so a lower one may have been missed. Only the nearest neighbours are listed, so longer bonds may be left out.", "The remaining notes are on the crystal's structure and ground state.", "The gap in r²SCAN+rVV10 is typically 20 to 30% too narrow, by our tests."], "values": {"host_band_gap_eV": 1.67, "stable_charges": [1, -1], "transition_levels": [{"charges": "+1/-1", "above_valence_band_eV": 1.14, "below_conduction_band_eV": 0.53}]}, "structure": {"cell": {"a": 7.114, "b": 11.495, "c": 11.83, "alpha": 68.08, "beta": 83.5, "gamma": 84.02}, "sites": [["Cu", "2i", 0.2294, 0.1176, 0.468], ["Cu", "2i", 0.2262, 0.823, 0.7524], ["P", "2i", 0.0542, 0.3203, 0.9201], ["P", "2i", 0.0547, 0.5482, 0.6916], ["P", "2i", 0.0619, 0.8305, 0.462], ["P", "2i", 0.0672, 0.1018, 0.2005], ["P", "2i", 0.1626, 0.8968, 0.2638], ["P", "2i", 0.1672, 0.6307, 0.5004], ["P", "2i", 0.1725, 0.1276, 0.0086], ["P", "2i", 0.1848, 0.355, 0.7338], ["P", "2i", 0.2258, 0.4393, 0.9776], ["P", "2i", 0.2491, 0.2044, 0.259], ["P", "2i", 0.2504, 0.9054, 0.5453], ["P", "2i", 0.239, 0.6117, 0.795], ["P", "2i", 0.4796, 0.4271, 0.2918], ["P", "2i", 0.4892, 0.6497, 0.0567], ["P", "2i", 0.4766, 0.9063, 0.2677], ["P", "2i", 0.4881, 0.1594, 0.5327], ["P", "2i", 0.4794, 0.6381, 0.5127], ["P", "2i", 0.4849, 0.1471, 0.0131], ["P", "2i", 0.4925, 0.8862, 0.7923], ["P", "2i", 0.5002, 0.6278, 0.2487]], "relaxed_in": "r²SCAN+rVV10", "starting_structure": "a calculated one from the Materials Project"}, "ground_state": {"method": "r²SCAN+rVV10", "program": "our DFT code", "energy_above_hull_meV_per_atom": 0, "magnetic_order": "none"}, "notes_on_the_results": {"notes": ["VASP then ran HSE06 on three of the defect's structures and on the perfect cell, with the atoms held. Those are the states that were stable in r²SCAN or might become so, and the hybrid hasn't tested any other charge. The valence-band top is the perfect cell's highest level, moved by r²SCAN's step from its k-point to the true top, and the gap of 1.7 eV is HSE06's by our DFT code.", "As the Fermi level rises through the gap, the defect's charge goes from +1 to −1. (+1/−1) lies 1.14 eV above the valence-band top and 0.53 eV below the conduction-band bottom. It takes more than one electron at once (negative U), and there the charge 0 lies 0.18 eV higher.", "Counting from the valence-band top, the study from r²SCAN+rVV10's energies, in the same gap, has (+1/−1) at 1.10 eV.", "At a charge of +1, it has 1 P at 1.43 Å. At a charge of −1, it has 1 P at 1.49 Å."], "on_the_method": {"known_error": "This sort of defect wasn't checked systematically, but donors' levels deeper than 0.1 eV were 0.3 eV from measured ones on average, and anion vacancies' 0.5 eV."}}, "run_times": {"this_property": ["Our DFT code, r²SCAN single point, 2 runs (44 atoms): 15 s (12 k-points) and 27 s (54 k-points) on 16 vCPUs (AMD EPYC).", "Our DFT code, r²SCAN single point with band energies, 3 runs (44 atoms, 12 k-points): from 28 s (bands at 45 k-points) to 51 s (bands at 84 k-points) on 16 vCPUs (AMD EPYC), summing to 1.9 min.", "Our DFT code, HSE06 single point with band energies (44 atoms, 8 k-points, bands at 5 k-points): 7.0 min on 32 vCPUs (AMD EPYC).", "Our DFT code, r²SCAN single point with band energies (44 atoms, 24 k-points, bands at 4 k-points): 15 s on 16 vCPUs (AMD EPYC).", "Our DFT code, r²SCAN DFPT Γ-point phonons, permittivity and Born charges with their ground state (44 atoms, 36 k-points, further k-points of its own for the field's response): 10 min on 16 vCPUs (AMD EPYC).", "pydefect, finite-size charge corrections, 15 runs: 2 to 3 s each on 4 vCPUs (AMD EPYC), summing to 34 s.", "Its runs, timed or not, include those on the perfect crystal, and the semilocal search for the defect's structures."]}}